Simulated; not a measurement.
{"formula": "BaCa3Se4", "space_group": "P4/mmm", "property": "phonon spectrum", "method": {"name": "harmonic phonons by finite displacements in r²SCAN+rVV10", "program": "The DFT code for the forces and phonopy 4.13 for the interpolation, with our own scripts for the force constants and sums", "known_error": "In our tests of r²SCAN on insulators without moments, the highest optical frequency at Γ, without any longitudinal shift, was typically 1.3% from the measured one (91 crystals) and the entropy at 298 K 1.2% (62), with nine in ten within about 6 and 4%, but one soft polar mode was 30% too low."}, "notes": ["The force constants are from frozen waves at 8 distinct wavevectors, on a superlattice that is at least 12 Å across.", "The LO–TO splitting is from Born charges and ε∞ found by perturbation theory with r²SCAN.", "The optical frequencies at Γ are without the shift of the longitudinal modes.", "The sums over the modes are given whether or not the crystal survives to each temperature, and leave out anharmonicity and thermal expansion.", "An instability between the calculated wavevectors could be missed, as could a weak one to a uniform strain.", "The Debye temperature is that of a Debye spectrum with the same mean frequency, and can lie far from the usual one, which rests on the sound waves.", "The dispersion's lines are in the reciprocal axes of the conventional cell, and run from Γ up to the wave that doubles the primitive cell. A point with * is interpolated, which is least sure for the lowest branches, and can make a real mode imaginary. At ζ = 0 the longitudinal modes have their shift for that direction.", "The remaining notes are on the crystal's structure and ground state.", "The gap in r²SCAN+rVV10 is typically 20 to 30% too narrow, by our tests."], "values": {"has_imaginary_modes": false, "highest_frequency_cm-1": 270, "optical_frequencies_at_gamma_cm-1": [48, 48, 62, 62, 80, 81, 81, 106, 136, 136, 139, 139, 140, 142, 142, 149, 178, 178, 182, 209, 233], "highest_longitudinal_frequency_at_gamma_cm-1": 270, "frequencies_at_zone_boundary_cm-1": {"Z": [29, 29, 32, 32, 64, 66, 66, 70, 80, 80, 107, 136, 136, 139, 139, 142, 142, 150, 150, 178, 178, 197, 215, 269], "M": [57, 57, 58, 59, 93, 93, 100, 109, 109, 121, 121, 134, 138, 138, 144, 144, 149, 149, 153, 168, 175, 190, 190, 220], "A": [59, 59, 61, 75, 91, 91, 103, 110, 110, 118, 121, 121, 138, 138, 144, 144, 149, 149, 157, 159, 183, 190, 190, 223], "X": [63, 64, 91, 92, 97, 98, 112, 120, 120, 121, 122, 123, 125, 127, 131, 154, 162, 169, 173, 178, 188, 204, 223, 244], "R": [63, 71, 91, 92, 97, 98, 112, 117, 120, 121, 123, 123, 126, 127, 138, 146, 157, 162, 171, 184, 195, 204, 219, 246]}, "dispersion_cm-1": {"(ζ, 0, 0)": {"ζ = 0": [0, 0, 0, 48, 48, 62, 62, 79, 81, 81, 106, 136, 139, 139, 140, 142, 142, 149, 169, 178, 182, 209, 232, 233], "ζ = 1/8*": [22, 29, 44, 57, 64, 66, 67, 80, 84, 92, 107, 133, 136, 137, 139, 140, 146, 158, 167, 177, 182, 212, 229, 234], "ζ = 1/4*": [42, 55, 65, 76, 79, 81, 90, 93, 93, 113, 114, 127, 131, 132, 134, 143, 152, 169, 170, 172, 184, 215, 223, 237], "ζ = 3/8*": [57, 64, 77, 87, 95, 98, 103, 108, 116, 123, 125, 126, 126, 126, 127, 154, 155, 166, 175, 176, 186, 208, 222, 242], "ζ = 1/2": [63, 64, 91, 92, 97, 98, 112, 120, 120, 121, 122, 123, 125, 127, 131, 154, 162, 169, 173, 178, 188, 204, 223, 244]}, "(ζ, ζ, 0)": {"ζ = 0": [0, 0, 0, 48, 48, 62, 62, 79, 81, 81, 106, 136, 139, 139, 140, 142, 142, 149, 169, 178, 182, 209, 232, 233], "ζ = 1/8*": [28, 30, 57, 62, 66, 73, 82, 84, 90, 98, 108, 133, 136, 138, 140, 143, 146, 161, 162, 181, 182, 211, 221, 234], "ζ = 1/4": [45, 50, 64, 76, 92, 94, 104, 107, 110, 117, 123, 127, 138, 142, 142, 146, 151, 160, 167, 180, 186, 188, 204, 232], "ζ = 3/8*": [54, 57, 62, 89, 93, 97, 105, 105, 118, 118, 125, 127, 137, 138, 143, 148, 153, 154, 157, 176, 179, 186, 190, 224], "ζ = 1/2": [57, 57, 58, 59, 93, 93, 100, 109, 109, 121, 121, 134, 138, 138, 144, 144, 149, 149, 153, 168, 175, 190, 190, 220]}, "(0, 0, ζ)": {"ζ = 0": [0, 0, 0, 48, 48, 62, 62, 81, 81, 97, 106, 136, 136, 139, 139, 140, 142, 142, 165, 178, 178, 198, 209, 270], "ζ = 1/8*": [8, 8, 18, 46, 46, 62, 62, 81, 81, 96, 105, 136, 136, 139, 139, 141, 142, 142, 163, 178, 178, 198, 210, 270], "ζ = 1/4*": [16, 16, 35, 42, 42, 64, 64, 80, 80, 91, 104, 136, 136, 139, 139, 142, 142, 144, 159, 178, 178, 197, 212, 269], "ζ = 3/8*": [23, 23, 37, 37, 51, 65, 65, 80, 80, 81, 106, 136, 136, 139, 139, 142, 142, 147, 154, 178, 178, 197, 214, 269], "ζ = 1/2": [29, 29, 32, 32, 64, 66, 66, 70, 80, 80, 107, 136, 136, 139, 139, 142, 142, 150, 150, 178, 178, 197, 215, 269]}}, "density_of_states": {"bin_width_cm-1": 20, "percent_of_modes": [0, 1, 5, 10, 13, 13, 21, 11, 11, 8, 4, 3, 2, 0]}, "mean_frequency_cm-1": 131, "mean_frequency_by_element_cm-1": {"Ba": 109, "Ca": 154, "Se": 119}, "debye_temperature_of_the_mean_frequency_K": 251, "widest_gap_cm-1": 0, "zero_point_energy_meV_per_atom": 24.4, "vibrational_free_energy_meV_per_atom": {"50 K": 24, "100 K": 19, "200 K": -5, "298 K": -40, "600 K": -191, "1000 K": -451}, "vibrational_entropy_J_per_K_mol_atoms": {"50 K": 4.8, "100 K": 14.7, "200 K": 29.3, "298 K": 38.7, "600 K": 55.8, "1000 K": 68.5}, "isochoric_heat_capacity_J_per_K_mol_atoms": {"50 K": 9.7, "100 K": 18.5, "200 K": 23.0, "298 K": 24.0, "600 K": 24.7, "1000 K": 24.9}, "isochoric_specific_heat_at_298_K_J_per_g_K": 0.335, "mean_on_site_force_constant_N_per_m": {"Ba": 115, "Ca": 61, "Se": 75}, "rms_displacement_along_one_axis_at_298_K_Å": {"Ba": 0.093, "Ca": 0.108, "Se": 0.104}, "rms_displacement_along_one_axis_at_0_K_Å": {"Ba": 0.037, "Ca": 0.055, "Se": 0.046}, "rms_displacement_by_axis_at_298_K_Å": {"Ba": {"c": 0.102, "perpendicular to c": 0.088}, "Ca": {"c": 0.099, "perpendicular to c": 0.113}, "Se": {"c": 0.109, "perpendicular to c": 0.102}}}, "structure": {"cell": {"a": 4.35, "c": 12.171}, "sites": [["Ba", "1a", 0, 0, 0], ["Ca", "1b", 0, 0, 0.5], ["Ca", "2h", 0.5, 0.5, 0.2586], ["Se", "1c", 0.5, 0.5, 0], ["Se", "1d", 0.5, 0.5, 0.5], ["Se", "2g", 0, 0, 0.2624]], "relaxed_in": "r²SCAN+rVV10", "starting_structure": "a calculated one from the Open Quantum Materials Database"}, "ground_state": {"method": "r²SCAN+rVV10", "program": "dft", "energy_above_hull_meV_per_atom": 78, "magnetic_order": "none"}, "notes_on_the_results": {"notes": ["The zone's boundary is listed only where a wave doubles the cell. The softest mode there has 51% of its kinetic energy on Ba and 41% on Se, and moves the atoms mostly perpendicular to c.", "The spectrum has no gap wider than 6 cm⁻¹."]}, "run_times": {"this_property": ["r²SCAN+rVV10 single point (8 atoms, 128 k-points): 21 s on 4 vCPUs (Intel Xeon).", "r²SCAN+rVV10 single point, 39 runs: from 8 s (8 atoms, 128 k-points) to 88 s (32 atoms, 32 k-points) on 16 vCPUs, summing to 19 min.", "r²SCAN DFPT permittivity and Born charges with their ground state (8 atoms, 72 k-points, further k-points of its own for the field's response): 15 s on 16 vCPUs (Intel Xeon).", "phonopy, phonon spectrum and thermal properties from given force constants (8 atoms): 1 s on 4 vCPUs (AMD EPYC).", "phonopy, phonon density of states from given force constants (8 atoms): 2 s on 4 vCPUs (AMD EPYC).", "phonopy, phonon dispersion from given force constants (8 atoms): 1 s on 4 vCPUs (AMD EPYC).", "Together these used 5.2 vCPU-hours."]}}